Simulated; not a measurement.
{"formula": "Ba8Rh2N", "space_group": "C2/m", "property": "electric field gradients and quadrupole couplings", "method": {"name": "r²SCAN+rVV10", "program": "dft", "known_error": "These runs use the DFT code's usual PAW data, as the ground state did."}, "notes": ["The gradients are for atoms at rest. Vzz is the tensor's principal value of largest size. A coupling is the size of eQVzz/h, for the isotope's tabulated quadrupole moment Q (Stone, IAEA, INDC(NDS)-0833, 2021). A site's number counts its element's sites in the structure's order.", "The gradients are those of the magnetic state, whose order, uneven filling of the orbitals or slight distortion can give a site a gradient or an asymmetry that the structure's symmetry forbids. Where it makes a site's atoms differ, the largest is given. An NQR line leaves out the hyperfine field of that order, which would split it."], "caution": "Some of these results are doubtful; see the notes after them.", "structure": {"cell": {"a": 12.566, "b": 9.913, "c": 7.465, "beta": 101.93}, "sites": [["Ba", "4i", 0.1568, 0, 0.2875], ["Ba", "4i", 0.4291, 0, 0.7312], ["Ba", "8j", 0.1235, 0.1832, 0.8371], ["Rh", "4i", 0.3248, 0, 0.0443], ["N", "2a", 0, 0, 0]], "relaxed_in": "r²SCAN+rVV10", "starting_structure": "a calculated one from the Alexandria database"}, "values": {"sites": {"Ba1": {"Vzz_1e21_V_per_m2": -10.3, "asymmetry": 0.54, "isotope": "137Ba", "quadrupole_coupling_size_MHz": 58.9, "highest_NQR_line_MHz": 30.9}, "Ba2": {"Vzz_1e21_V_per_m2": -2.26, "asymmetry": 0.49, "isotope": "137Ba", "quadrupole_coupling_size_MHz": 12.9, "highest_NQR_line_MHz": 6.69}, "Ba3": {"Vzz_1e21_V_per_m2": -14.7, "asymmetry": 0.13, "isotope": "137Ba", "quadrupole_coupling_size_MHz": 83.9, "highest_NQR_line_MHz": 42.1}, "Rh": {"Vzz_1e21_V_per_m2": 4.21, "asymmetry": 0.05}, "N": {"Vzz_1e21_V_per_m2": 1.88, "asymmetry": 0.9, "Vzz_axis": "along b", "isotope": "14N", "quadrupole_coupling_size_MHz": 0.93, "highest_NQR_line_MHz": 0.907}}}, "ground_state": {"method": "r²SCAN+rVV10", "program": "dft", "energy_above_hull_meV_per_atom": 57, "magnetic_order": "ferromagnetic", "kind_of_order_is_decided_in_this_method": false}, "notes_on_the_results": {"notes": ["At Ba1, Ba2, Ba3 and Rh, a coarser mesh of k-points may change the gradient by up to a quarter, or by 0.04 × 10²¹ V/m² where it is small.", "Where the asymmetry is near 1, Vzz's sign and axis say little.", "The remaining notes are on the crystal's structure and ground state.", "The magnetic order is undecided, since no order with opposed spins was tried. DFT often gives a metal weak moments that the real one lacks, so this one's may not be real."]}, "run_times": {"this_property": ["r²SCAN+rVV10 single point with electric field gradients (11 atoms, 448 k-points, spin-polarised): 3.5 min on 16 vCPUs (Intel Xeon).", "r²SCAN+rVV10 single point with electric field gradients on a coarser k-mesh as a check (11 atoms, 216 k-points, spin-polarised): 5.1 min on 16 vCPUs (Intel Xeon).", "Together these used 2.3 vCPU-hours."]}}